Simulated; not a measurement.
{"formula": "Cs3SrZn2F9", "space_group": "P-3m1", "property": "effective masses", "method": {"name": "r²SCAN without spin–orbit coupling or phonons, as the bare bands' conductivity masses, averaged over each edge's carriers at 300 K", "program": "The DFT code and BoltzTraP2 26.3.1", "known_error": "In our tests against HSE06 with spin–orbit coupling, r²SCAN's mean masses were 8% off for the electrons of 12 semiconductors and 13% off for the holes of nine, which were mostly too light."}, "notes": ["A carrier's mass is the harmonic mean over directions.", "The distance to the next band is the least at one k-point, among the states within 0.1 eV of the edge.", "The remaining notes are on the crystal's structure and ground state.", "The gap of a halide in r²SCAN is typically 25 to 35% too narrow, by our tests."], "values": {"electron_mass_mₑ": 0.51, "electron_masses_by_direction_mₑ": {"in the ab plane": 0.48, "along c": 0.59}, "electron_density_of_states_mass_mₑ": 0.5, "effective_density_of_conduction_states_at_300_K_per_cm3": 9e+18, "conduction_bottom_at": "Γ", "distance_to_the_next_conduction_band_eV": 2.37, "hole_mass_mₑ": 2.8, "hole_masses_by_direction_mₑ": {"in the ab plane": 2.8, "along c": 3.0}, "hole_density_of_states_mass_mₑ": 13, "effective_density_of_valence_states_at_300_K_per_cm3": 1.1e+21, "valence_top_at": "K", "distance_to_the_next_valence_band_eV": 0.0}, "structure": {"cell": {"a": 6.179, "c": 7.611}, "sites": [["Cs", "1a", 0, 0, 0], ["Cs", "2d", "1/3", "2/3", 0.3257], ["Sr", "1b", 0, 0, 0.5], ["Zn", "2d", "1/3", "2/3", 0.8467], ["F", "3e", 0.5, 0, 0], ["F", "6i", 0.1802, 0.8198, 0.6878]], "relaxed_in": "r²SCAN", "starting_structure": "a calculated one from the Alexandria database"}, "ground_state": {"method": "r²SCAN", "program": "dft", "energy_above_hull_meV_per_atom": 29, "magnetic_order": "none"}, "notes_on_the_results": {"notes": ["The valence band comes within 0.02 eV of its top at Γ too."]}, "run_times": {"this_property": ["r²SCAN single point with band energies, 2 runs (15 atoms, 36 k-points): 15 s (bands at 20 k-points) and 17 s (bands at 38 k-points) on 4 vCPUs (Intel Xeon).", "r²SCAN single point with band energies, 4 runs (15 atoms, 36 k-points): from 10 s (bands at 225 k-points) to 27 s (bands at 256 k-points) on 16 vCPUs, summing to 80 s.", "BoltzTraP2, band interpolation and Boltzmann transport (15 atoms, 3 bands, 507 irreducible k-points): 14 s on 4 vCPUs (AMD EPYC).", "Together these used 24 vCPU-minutes."]}}